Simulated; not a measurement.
{"step": "MoH(EtCp)2* → MoH(EtCp)* + (EtCp)*", "abbreviations": {"EtCp": "ethylcyclopentadienyl, C7H9"}, "face": "Mo(110)", "about": "Part of a network of reactions for the thermal atomic layer deposition of Mo on itself. The slab was cut from the crystal at rev-vdW-DF2's lattice (a = 3.149 Å), and is 6.7 Å thick, with its lowest 50% of atoms held. In rev-vdW-DF2's tests of this slab with Cl, CO and an adatom, a finer k-mesh than the energies' moved an energy of adsorption by up to 0.03 eV (1.5%), a wider cell (where the site was the same) by 0.02 eV (0.8%), and more held layers by 0.02 eV (0.9%), where the percentages are of those energies' mean size. ", "method": "Plane-wave PAW DFT in our DFT code. rev-vdW-DF2 made the structures and vibrations, from starts that learned potentials proposed, and r²SCAN+rVV10, optB88-vdW and RPBE are single points on those structures. optB88-vdW is close kin to rev-vdW-DF2, so their agreement shows little, and RPBE has no dispersion, so it binds large fragments too weakly. A star marks what is adsorbed. Each fragment is alone in its cell on a clean face, where a film that grows is crowded and rough. Energies are electronic, with no zero-point energy unless they say so. The slab is Mo100, with its lowest 50 atoms held, in a cell of 1.75 nm² by 25 Å, with a dipole correction. Its k-mesh is 2×2 shifted for structures and 3×3 for energies, which are extrapolated from a Gaussian smearing of 0.2 eV. Each energy had a search for lower electronic states. rev-vdW-DF2's also tested for a magnet, and the other methods have spin only where it found one. Wavenumbers are with the slab held still, so by the reduced mass the stretch of a bond to one of its atoms is too low, by up to about half where that atom is much the lighter. Reactants and products are each at their lowest found, and apart, from runs that aren't among those timed here. Atoms count as bonded within 1.22 times the sum of their covalent radii plus 0.1 Å, and hollows of different stacking aren't told apart.", "search": "The learned potential PET-MAD began 32 scans, and refined the lowest, which it also tried at 24 other places. Another learned potential climbed from 32 copies of the lowest tops. DFT tried 1 of the lowest paths, and a lower one may exist. Moves between sites and conformers are taken to be faster than the step. One calculator jumped between all these structures, which is the likely cause of any warning on its trajectory's energy.", "known_errors": ["Against 15 barriers of small molecules on Ru, Rh, Ir and NiAl, derived from measurements (three are those of functionals that match molecular beams, one of them RPBE), the mean absolute error was 0.41 eV (46% of the mean size) in rev-vdW-DF2, 0.50 (55%) in r²SCAN+rVV10, 0.35 (39%) in optB88-vdW and 0.16 (18%) in RPBE. On average rev-vdW-DF2 put the 7 from the gas 0.56 eV (77%) too low, the 5 splittings on the surface 0.29 eV (31%) too low and the 3 recombinations 0.28 eV (22%) too high. In rev-vdW-DF2, 29 differences between them of over 0.2 eV (0.87 on average) were 58% off, and 86% had the right sign. So rev-vdW-DF2 missed our pass mark (0.2 eV and 25%, with differences under 50% off and 85% right in sign). RPBE met it. Trends between faces are barely tested. No measured case had a halogen, a precursor or a large ligand, or was on Mo or a silicide.", "In all 26 whole reactions that were checked against tabulated enthalpies (of metal halides, carbonyls and RuO₄), all four methods put the way from the gaseous precursor to the film too far uphill, by a mean 1.6 to 1.9 eV a molecule (47% to 57% of the mean size). Their spread doesn't show this error, and how it's shared among the steps is unknown.", "A random 162 steps were searched again on PET-MAD alone, about three times as hard and from another seed. In rev-vdW-DF2 its top was over 0.1 eV lower (about 14% of a typical barrier) in 24, and that much higher in 11. Only 10 of the lower ones were converged saddles that lead to the products, and those were at most 0.5 eV lower.", "As a test of the program alone, VASP made r²SCAN+rVV10 single points on the same structures for 1099 steps of smaller fragments without spin. Its barriers differed from our DFT code's by a mean 0.004 eV (0.6% of their mean size), and by at most 0.03."], "outcome": "The top is a saddle that was converged on DFT's forces, with a negative curvature along its mode. DFT relaxations from its two sides gave the structures before and after it. Those could stop at 0.05 eV/Å, so either may be a shelf and no true minimum.", "top_above_the_reactants_eV": {"rev-vdW-DF2": 0.28, "r²SCAN+rVV10": 0.31, "optB88-vdW": 0.19, "RPBE": 0.03, "range": "0.28 eV, 138% of their mean size (0.12 eV without RPBE)"}, "reaction_energy_eV": {"rev-vdW-DF2": -0.27, "r²SCAN+rVV10": -0.3, "optB88-vdW": -0.19, "RPBE": -0.08, "range": "0.22 eV, 105% of their mean size (0.11 eV without RPBE)", "signs": "agree"}, "rates": {"about": "By transition-state theory, at kT/h over the highest in free energy of the top and the two sides, with no tunnelling, diffusion or count of equivalent paths. Where two fragments meet, a constant is per site, and is to be multiplied by both coverages. The adsorbate's atoms vibrate harmonically on a rigid slab, with imaginary modes and those under 50 cm⁻¹ raised to that, which understates the entropy of what is loosely bound.", "°C": [200, 300, 400], "forward": {"rev-vdW-DF2_zero_point_change_to_the_top_eV": 0.03, "rev-vdW-DF2_prefactor_over_the_top_at_300_°C_per_s": "8.7e+12", "log10_rate_constant_per_s": {"rev-vdW-DF2": [9.6, 10.2, 10.7], "r²SCAN+rVV10": [9.3, 10.0, 10.4], "optB88-vdW": [10.6, 11.1, 11.4], "RPBE": [12.3, 12.5, 12.6], "range": [3.0, 2.5, 2.2], "range_without_RPBE": [1.3, 1.1, 1.0]}}, "backward": {"rev-vdW-DF2_zero_point_change_to_the_top_eV": 0.11, "rev-vdW-DF2_prefactor_over_the_top_at_300_°C_per_s": "1.4e+13", "log10_rate_constant_per_s": {"rev-vdW-DF2": [6.1, 7.3, 8.2], "r²SCAN+rVV10": [5.4, 6.8, 7.7], "optB88-vdW": [7.9, 8.8, 9.5], "RPBE": [10.9, 11.3, 11.5], "range": [5.5, 4.5, 3.8], "range_without_RPBE": [2.5, 2.0, 1.8]}}}, "in_rev-vdW-DF2": {"apart": {"MoH(EtCp)2*": "Mo to 4 Mo; C to 1 Mo (×4); H to 1 Mo (×2); C to 2 Mo; C to 3 Mo", "MoH(EtCp)*": "Mo to 4 Mo; C to 1 Mo (×2); C to 3 Mo (×2); C to 2 Mo; H to 1 Mo", "(EtCp)*": "C to 1 Mo; C to 2 Mo (×4)"}, "along_the_path": {"before": {"eV_against_the_top_on_the_structures_mesh": -0.24, "parting_Mo1–C12_Å": 2.43, "bonded": "Mo to 4 Mo; C to 2 Mo (×4); C to 1 Mo (×2); H to 1 Mo"}, "top": {"eV_against_the_top_on_the_structures_mesh": 0.0, "parting_Mo1–C12_Å": 3.02, "bonded": "Mo to 4 Mo; C to 2 Mo (×4); C to 1 Mo; H to 1 Mo"}, "after": {"eV_against_the_top_on_the_structures_mesh": -0.01, "parting_Mo1–C12_Å": 3.27, "bonded": "Mo to 4 Mo; C to 2 Mo (×4); C to 1 Mo; H to 1 Mo"}}, "at_the_top": {"bonds_to_the_slab_Å": {"Mo1–Mo(s)": [2.53, 2.62, 2.7, 3.08], "C9–Mo(s)": [2.31, 2.57], "C10–Mo(s)": [2.29, 2.54], "C12–Mo(s)": [2.18], "C14–Mo(s)": [2.29, 2.53], "C16–Mo(s)": [2.31, 2.5], "H34–Mo(s)": [1.88]}, "own_bonds_Å": {"C2–C6": 1.53, "C6–C9": 1.52, "C9–C10": 1.52, "C10–C12": 1.48, "C12–C14": 1.48, "C9–C16": 1.49, "C14–C16": 1.51, "C18–C22": 1.52, "Mo1–C25": 2.43, "C22–C25": 1.5, "Mo1–C26": 2.33, "C25–C26": 1.44, "Mo1–C28": 2.32, "C26–C28": 1.43, "Mo1–C30": 2.37, "C28–C30": 1.43, "Mo1–C32": 2.42, "C25–C32": 1.43, "C30–C32": 1.42, "Mo1–H34": 1.86}, "bader_charge_e": -1.39, "bader_charges_e": {"Mo1": 0.61, "C2": 0.03, "C6": 0.06, "C9": -0.24, "C10": -0.29, "C12": -0.23, "C14": -0.27, "C16": -0.3, "C18": 0.01, "C22": 0.07, "C25": -0.1, "C26": -0.18, "C28": -0.13, "C30": -0.14, "C32": -0.13}, "work_function_eV": {"clean": 4.84, "with_it": 3.96}, "d_band_centre_of_the_bonded_atoms_when_clean_eV": -0.2, "largest_move_of_a_slab_atom_Å": 0.26, "wavenumbers_cm-1": "34i 36 50 62 66 81 88 108 123 136 160 163 171 210 214 225 250 280 305 315 325 336 370 415 432 440 549 560 567 575 618 646 682 728 739 750 763 768 774 781 820 826 857 869 887 888 890 919 943 962 994 1006 1007 1016 1023 1037 1045 1047 1080 1134 1143 1163 1176 1195 1205 1218 1222 1257 1277 1282 1286 1329 1351 1352 1361 1366 1372 1385 1408 1435 1440 1441 1446 1456 2701 2882 2901 2908 2913 2937 2979 2984 3003 3004 3006 3008 3018 3050 3053 3125 3137 3147", "structure_Å": "Mo1 0.00 0.00 2.02; C2 5.37 -2.36 4.53; H3 6.22 -2.31 5.23; H4 4.73 -1.49 4.71; H5 4.80 -3.27 4.76; C6 5.87 -2.38 3.07; H7 6.55 -3.24 2.93; H8 6.46 -1.48 2.86; C9 4.73 -2.47 2.07; C10 3.75 -1.31 2.04; H11 4.06 -0.37 2.51; C12 2.39 -1.81 2.37; H13 1.89 -1.44 3.27; C14 2.44 -3.25 2.08; H15 1.69 -3.90 2.56; C16 3.88 -3.71 2.04; H17 4.15 -4.54 2.70; C18 -2.56 -3.08 3.58; H19 -1.74 -3.39 2.90; H20 -3.42 -3.74 3.38; H21 -2.23 -3.27 4.61; C22 -2.92 -1.62 3.36; H23 -3.74 -1.33 4.06; H24 -3.39 -1.49 2.35; C25 -1.80 -0.65 3.52; C26 -1.85 0.76 3.21; H27 -2.71 1.28 2.77; C28 -0.69 1.39 3.75; H29 -0.45 2.45 3.69; C30 0.10 0.37 4.37; H31 1.07 0.52 4.85; C32 -0.57 -0.87 4.22; H33 -0.22 -1.83 4.57; H34 1.64 0.85 1.84; Mo(s) -1.65 1.03 0.16; Mo(s) -0.77 -1.54 0.05; Mo(s) 1.10 1.15 0.06; Mo(s) 1.97 -1.57 0.25; Mo(s) 5.52 -4.02 0.17; Mo(s) 4.72 -1.50 -0.03; Mo(s) 2.88 -4.10 -0.01"}}, "notes": ["Whatever has over nine atoms other than H is in a wider cell than the rest. Each energy is taken against its own cell's clean slab."], "doubts": ["Some of these results are doubtful; see the notes after them."], "notes_on_the_results": {"doubts": ["MoH(EtCp)2* has a ring that lies on the slab, and holds its Mo by only one carbon, so it's well on the way to splitting.", "MoH(EtCp)* has a ring that lies on the slab, and holds its Mo by only one carbon, so it's well on the way to splitting."]}, "run_times": ["a search for a fragment's poses with the learned potential PET-MAD (134 atoms): 1,376 s on 16 vCPUs (Intel Xeon).", "a search for a step's saddles with the learned potential PET-MAD (134 atoms): 2,035 s on 16 vCPUs (AMD EPYC).", "rev-vdW-DF2 search for a saddle and its ends in our DFT code, with the learned potential PET-MAD choosing the steps (134 atoms): 969 s on 16 vCPUs (AMD EPYC).", "rev-vdW-DF2 relaxation of a slab in our DFT code (100 atoms): 112 s on 16 vCPUs (AMD EPYC).", "rev-vdW-DF2 single point on a slab in our DFT code, with a search for lower electronic states, 3 runs (100 to 134 atoms): 64 to 943 s each on 16 vCPUs (AMD EPYC, Intel Xeon).", "r²SCAN+rVV10 single point on a slab in our DFT code, with a search for lower electronic states, 2 runs (100 to 134 atoms): 253 to 587 s each on 16 vCPUs (AMD EPYC, Intel Xeon).", "optB88-vdW single point on a slab in our DFT code, with a search for lower electronic states, 2 runs (100 to 134 atoms): 78 to 262 s each on 16 vCPUs (AMD EPYC, Intel Xeon).", "RPBE single point on a slab in our DFT code, with a search for lower electronic states, 2 runs (100 to 134 atoms): 63 to 90 s each on 16 vCPUs (AMD EPYC).", "searches for saddles and their ends with a learned potential, and not DFT (134 atoms): 33 s on one shared H100.", "rev-vdW-DF2 force constants of an adsorbate by finite differences in our DFT code, 6 runs (134 atoms): 1,230 to 4,302 s each on 16 vCPUs (AMD EPYC, Intel Xeon)."]}